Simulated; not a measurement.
{"formula": "Pb3Po2I2", "space_group": "C2/m", "property": "electric field gradients and quadrupole couplings", "method": {"name": "r²SCAN+rVV10", "program": "dft", "known_error": "In our tests on 74 crystals, 83 quadrupole couplings of various elements lay typically 10% from the measured ones, and within 25% four times in five, though small ones can be far off."}, "notes": ["The gradients are for atoms at rest. Vzz is the tensor's principal value of largest size. A coupling is the size of eQVzz/h, for the isotope's tabulated quadrupole moment Q (Stone, IAEA, INDC(NDS)-0833, 2021). A site's number counts its element's sites in the structure's order.", "Spin–orbit coupling is left out, which can move the gradients at and beside Pb, Po and I. In our tests it moved some heavy elements' by next to nothing, and Bi's in Bi₂Se₃ by over half.", "The remaining notes are on the crystal's structure and ground state.", "Nearly all the compounds of Po from which the hull is built are copies of like elements' compounds, so a missing competing phase is likelier than usual.", "Without spin–orbit coupling, the gap in r²SCAN+rVV10 of a compound of Pb, Bi or Po can be far wider than the real one, as it is in PbTe and Bi₂Te₃.", "With spin–orbit coupling a gap in r²SCAN+rVV10 is usually too narrow, so it needn't be nearer the real one than the gap without."], "structure": {"cell": {"a": 15.279, "b": 4.649, "c": 7.893, "beta": 99.43}, "sites": [["Pb", "2a", 0, 0, 0], ["Pb", "4i", 0.2606, 0, 0.7798], ["Po", "4i", 0.3788, 0, 0.1478], ["I", "4i", 0.1183, 0, 0.3775]], "relaxed_in": "r²SCAN+rVV10", "starting_structure": "a guess, made by putting other elements into another crystal's structure, with its cell estimated from like compounds, by learned potentials and a fit to DFT's volumes"}, "values": {"sites": {"Pb1": {"Vzz_1e21_V_per_m2": 22.5, "asymmetry": 0.02}, "Pb2": {"Vzz_1e21_V_per_m2": -17.2, "asymmetry": 0.18}, "Po": {"Vzz_1e21_V_per_m2": -10.4, "asymmetry": 0.1}, "I": {"Vzz_1e21_V_per_m2": 11.3, "asymmetry": 0.05, "Vzz_axis": "towards a neighbouring Pb", "isotope": "127I", "quadrupole_coupling_size_MHz": 189, "highest_NQR_line_MHz": 56.6}}}, "ground_state": {"method": "r²SCAN+rVV10", "program": "dft", "energy_above_hull_meV_per_atom": 24, "magnetic_order": "none"}, "notes_on_the_results": {"notes": ["By Löwdin's projections, I's p orbital along the axis of Vzz holds 1.69 electrons, and the two across it 1.79 each on average. These counts move charge from anions to cations, so they compare only between sites with like neighbours, and to about 0.03 electron. In our tests an imbalance of under 0.2 electron followed the gradient poorly.", "We haven't compared a gradient at Pb1, Pb2 and Po with measurement, so the known error doesn't cover it."]}, "run_times": {"this_property": ["r²SCAN+rVV10 single point with electric field gradients (7 atoms, 128 k-points): 47 s on 4 vCPUs (Intel Xeon).", "r²SCAN+rVV10 single point (7 atoms, 128 k-points): 39 s on 4 vCPUs (Intel Xeon).", "Together these used 5.7 vCPU-minutes."]}}